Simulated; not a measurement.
{"formula": "NbS", "space_group": "Pnma", "property": "Bader charges", "method": {"name": "r²SCAN, with Bader's analysis of the density", "program": "our DFT code", "known_error": "In our tests on over 100 crystals, our DFT code's and VASP's mean charges of an element differed by 0.01 e in the median, and by about 0.3 e at most, in perchlorates, where our DFT code's match a calculation with all the electrons."}, "notes": ["A Bader charge is not an oxidation state: in a salt it's usually smaller, and in an alloy it also counts how the atoms share the space.", "Our own script averages the atoms' charges, and gives any maximum of the density on a bond between two like atoms of a non-metal or metalloid to those atoms.", "Electrons between the atoms, as in an electride, count as an atom's unless the density has a maximum there."], "values": {"mean_charges_e": {"Nb": 1.26, "S": -1.26}, "mean_basin_volumes_Å3": {"Nb": 13.7, "S": 18.4}}, "structure": {"cell": {"a": 6.449, "b": 3.33, "c": 5.975}, "sites": [["Nb", "4c", 0.0104, 0.25, 0.1973], ["S", "4c", 0.2188, 0.25, 0.5767]], "relaxed_in": "r²SCAN", "starting_structure": "a calculated one from the Alexandria database"}, "ground_state": {"method": "r²SCAN", "program": "our DFT code", "energy_above_hull_meV_per_atom": 45, "magnetic_order": "none"}, "run_times": {"this_property": ["Our DFT code, r²SCAN single point with Bader charges (8 atoms, 660 k-points): 22 s on 4 vCPUs (AMD EPYC)."]}}